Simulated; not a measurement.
{"formula": "KV3O7", "space_group": "C2/m", "property": "magnetic ground state among collinear orders", "method": {"name": "r²SCAN+U (U = 1 eV on V)", "program": "dft", "known_error": "On oxides and halides with a U in our tests, it told rightly whether a magnet has a net moment or is an antiferromagnet in 158 of 184, missed measured ordered moments by 0.3 μB on average, and gave an order to 10 of 11 that really have none. Its competing phases and elements may have used any of our builds. Put on one zero, their energies agreed within 0.13 meV per atom in nine of ten, but about one magnetic run in fifty ended in another state."}, "notes": ["The moments are spins alone, and a site's is that within a sphere whose radius is about 0.4 of its atom's shortest bond.", "A label such as V1 counts that element's sites, in the structure's order.", "A U can give moments to a compound with one d electron that really has none, as it does the metal SrVO₃, and VO₂, whose ions really pair."], "caution": "Some of these results are doubtful; see the notes after them.", "structure": {"cell": {"a": 16.14, "b": 3.726, "c": 12.042, "beta": 127.96}, "sites": [["K", "4i", 0.1749, 0, 0.0857], ["V", "4i", 0.0608, 0, 0.6776], ["V", "4i", 0.2098, 0, 0.5563], ["V", "4i", 0.4475, 0, 0.7363], ["O", "4i", 0.066, 0, 0.3241], ["O", "4i", 0.1038, 0, 0.5763], ["O", "4i", 0.1678, 0, 0.8382], ["O", "4i", 0.2995, 0, 0.4947], ["O", "4i", 0.3178, 0, 0.7264], ["O", "4i", 0.4647, 0, 0.0947], ["O", "4i", 0.4729, 0, 0.3368]], "relaxed_in": "r²SCAN+U (U = 1 eV on V)", "starting_structure": "a calculated one from the Alexandria database"}, "values": {"magnetic_order": "ferromagnetic", "kind_of_order_is_decided_in_this_method": false, "net_moment_μB_per_formula_unit": 2.0, "magnetisation_T": 0.16, "site_moments_μB": {"V1": 0.17, "V2": 0.71, "V3": 0.67, "O2": -0.08, "O5": -0.09, "O6": -0.1}, "list_of_orders": [{"order": "spins opposed in none of the V2–V2 pairs at 3.03 Å, none at 3.73 Å, none of the V3–V3 pairs at 3.73 Å, all at 5.47 Å, none of the V2–V2 pairs at 6.03 Å and none of the V3–V3 pairs at 6.86 Å", "energy_meV_per_magnetic_atom": 0.0}, {"order": "parallel spins", "energy_meV_per_magnetic_atom": 0}, {"order": "spins opposed in none of the V2–V2 pairs at 3.03 Å, none at 3.73 Å, none of the V3–V3 pairs at 3.73 Å, all at 5.47 Å, all of the V2–V2 pairs at 6.03 Å and all of the V3–V3 pairs at 6.86 Å", "energy_meV_per_magnetic_atom": 1.9}, {"order": "spins opposed in half of the V2–V2 pairs at 3.03 Å, all at 3.73 Å, all of the V3–V3 pairs at 3.73 Å, all at 5.47 Å, none of the V2–V2 pairs at 6.03 Å and all of the V3–V3 pairs at 6.86 Å", "energy_meV_per_magnetic_atom": 5.4}]}, "ground_state": {"method": "r²SCAN+U", "program": "dft", "energy_above_hull_meV_per_atom": 5}, "notes_on_the_results": {"notes": ["By their coarse meshes of k-points, the list's energies can be several meV off.", "The magnetic order is undecided, since the lowest states are too close to rank with confidence. One of them has opposed spins and no net moment, and the values are for another. The pairs that O bridges at over 140° are V–O–V at 3.50 Å (152°) and 3.73 Å (143 to 152°).", "This is the lowest state found from 28 collinear starts. The list's distances and energies, per magnetic atom, are from rougher runs with fewer k-points, on the structure relaxed from parallel spins. With the full k-points, and relaxed only where that promised a gain, the best other state lies within 0.1 meV per magnetic atom of it. In the rougher runs, an opposed order at +2.0 meV per magnetic atom has a gap in r²SCAN+U that is 0.07 eV wider than parallel spins'. The list leaves out further states, from +2.0 up. The atoms that count as magnetic here are 2/3 of the V.", "The electrons with a U may settle in several states, and this is the lowest that a search found in this cell."]}}